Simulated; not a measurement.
{"subject": "A step of wet etching: the Ge–Si bond of Ge(SiH₃)(OH)₂–SiH₃, attacked in water by water, helped by NH₃, with 3 further water molecules", "context": "The cluster is a free molecule that stands for one site of SiGe, with no lattice to hold it. The etchant is met in ammonia and the SC-1 clean. Clusters and etchants are crossed systematically, so this needn't be a workable etch, and one step's rate isn't a film's etch rate.", "cluster_smiles": "[OH][Ge:1]([OH])([SiH3])[SiH3:2]", "etchant_smiles": "[OH2:3].N", "numbered_atoms": "1 is the centre, 2 leaves it, and 3 or an atom like it attacks. Protons on N, O, S and halogens are free to move, so the names are of the starting forms.", "total_charge": 0, "method": {"search": "A learned potential (OrbMol-v2), with a correction for the solvent that we fitted to DFT, searched at random for the complexes, intermediates and saddles, with protons passing directly or by way of the other molecules. It kept only paths on which the named etchant breaks the named bond, though a water may bind the centre too, and which leave the cluster's other bonds whole. So an attack by another of the molecules, on another bond or on a capping group may be faster. Most of that search ran on a quicker network that we taught to copy the potential, which then refined the lowest. All structures are closed shells, so no path by way of radicals, or of the solid's own electrons and holes, was searched.", "structures_and_vibrations": "B3LYP-D4 in PySCF, in a C-PCM continuum of water with SMD's radii (but at least 2 Å for metals), then converged the lowest candidates, followed each saddle downhill to both its ends by relaxations in short steps, and gave the vibrations, by differences of its forces. Its basis is def2-SVP on H to F, and def2-TZVP on heavier atoms without the main groups' f functions, with diffuse functions on N, chalcogens and halogens. Every structure, vibration and energy here is from DFT or beyond. ", "energies": "Final energies are single points by PySCF, in the def2-TZVPD basis with density fitting, in SMD's continuum of water at 25 °C, with SMD18's radii for Br and I and at least 2 Å for each metal. Elements past Kr have def2's scalar-relativistic core potentials, and there is no other relativity, no spin–orbit coupling and no counterpoise correction. The second continuum is C-PCM, with 1.2 times the van der Waals radii (1.32 Å for H, and at least 2.4 Å for metals) and no surface tensions. The values in a vacuum are on the same structures. There most ions with two or more negative charges don't bind their last electrons, which only the basis holds in. CCSD(T) is a composite estimate of its basis limit in a vacuum, with ωB97M-V's solvation energy added: Hartree–Fock in quadruple zeta, MP2's correlation extrapolated from triple and quadruple zeta (both by PySCF), and Psi4's DLPNO-CCSD(T) less its local MP2 in triple zeta, with its normal cut-offs, but for a tight one on pairs and looser ones on triples. The bases are jun-cc-pV(n+d)Z for H, B to F and Al to Cl, cc-pwCVnZ for the d block, and aug-cc-pwCVnZ less its highest diffuse shell for the heavier p block, with core potentials from Cu on. The d block's outer cores and the heavier p block's d shells are correlated, and other cores are frozen. On 14 small reactions of ours, the local approximation was 0.014 eV (0.6% of their mean size) from canonical CCSD(T) on average, and at most 0.04 eV (3%), and bound every complex a little too weakly.", "charges_and_bond_orders": "Charges, Wiberg's bond orders (both in intrinsic atomic orbitals) and frontier levels are ωB97M-V's in SMD. Atoms are numbered by their lines in that point's own structure, and angles are in degrees.", "free_energies": "A free energy adds to each method's energy the zero-point and thermal terms of a rigid rotor and harmonic oscillator, with Grimme's free-rotor entropy for soft modes, at 1 mol/L. Each state is the lowest arrangement that was found for it, with no symmetry number or entropy of conformers, so values are for one bond. Changes of conformer and of hydrogen bonds, the moves of protons away from an intermediate's centre or within the reactants' and products' complexes, and a metal's uptake of water are all taken to be fast.", "barriers_and_rates": "The barrier is the largest rise in free energy along the path, from the separate reactants, their complex, or any intermediate that is reached before that rise's top. B3LYP-D4, with estimated thermal terms, judges which minima off the path are so reached. But where such a minimum seemed deep enough to raise the barrier, and its way in lay within about 30 kJ/mol of that top, ωB97M-V at 25 °C settles it for all methods. Every method's barrier is along the path that is lowest by ωB97M-V, which needn't be its own lowest. Rates are Eyring's, with no tunnelling or recrossing. The continuum is that of pure water at 25 °C at every temperature, which is a rough stand-in for a hot or concentrated bath, and its own entropy is counted in the energy. Bringing molecules together costs a gas's entropy here, so a barrier from the separate reactants probably grows too fast with temperature, by roughly 15 kJ/mol in 100 K, and these rates give no reliable activation energy."}, "known_errors": "These calculations missed their check against measurements, in every method. On 31 measured rates of molecules in water, ωB97M-V's barriers are 13 kJ/mol (17%) off on average, which is over a hundredfold in rate. It orders 49 of 53 clearly different pairs of molecules' rates rightly, but its differences are about as far off as the measured ones are large. Against 19 etch rates of Si, Ge and their compounds, each taken as one site's barrier, it's 27 kJ/mol (30%) off, and orders only 16 of 21 clear pairs rightly, so it doesn't predict selectivities. Its 22 activation energies are 30 kJ/mol (51%) too low on average. No molecule tested an oxidation, fluoride's attack on Si, or any bond of Si or Ge but Si–O, and nothing tested HfO₂, ZrO₂, a low-k film or any III–V compound but AlN. For bonds of Ge, ωB97M-V rightly makes SiGe slower than Si in TMAH, but with a barrier 40 kJ/mol (46%) too high. That of Ge in H₂O₂ is 57 (83%) too high, which wrongly makes it slower than Si there, though it really etches far faster. Water's own path also runs in such a bath, so a barrier above water's doesn't mean that this etchant slows the step. In our own tests, three new searches in place of the one, with an earlier and less thorough way of following them up, moved 102 barriers by 4 kJ/mol (6%) on average, 13 of them by over 10, and by at most 26. Converging and vibrating the structures again in a triple-zeta basis on every atom moved 21 smaller cases' barriers by 1.2 kJ/mol (1.4%) on average, and by at most 4. The forces leave out the grid's response. Adding it, on a finer grid, moved 34 structures' free energies by 0.3 kJ/mol on average (0.4% of a typical barrier), and by at most 3.", "separate_reactants": {"about": "The zero of every level is the cluster alone at 1 mol/L, and the etchant together with its waters at 1 mol/L, each in the continuum.", "cluster": {"centre": "Ge2", "centre's_charge": 0.85, "centre's_neighbours": [{"atoms": "Ge2–Si5", "group": "SiH₃, which leaves", "length_ang": 2.409, "bond_order": 0.93, "charge": 0.41}, {"atoms": "Ge2–O1", "group": "OH", "length_ang": 1.83, "bond_order": 0.74, "charge": -0.89, "hydrogen_bonds_accepted": 0, "angle_from_the_leaving_atom": 109}, {"atoms": "Ge2–O3", "group": "OH", "length_ang": 1.83, "bond_order": 0.74, "charge": -0.89, "hydrogen_bonds_accepted": 0, "angle_from_the_leaving_atom": 110}, {"atoms": "Ge2–Si4", "group": "SiH₃", "length_ang": 2.398, "bond_order": 0.96, "charge": 0.44, "angle_from_the_leaving_atom": 123}], "highest_filled_eV": -9.511, "lowest_empty_eV": 0.824}, "etchant_with_its_waters": {"molecules": "NH₃ + 4 H₂O", "highest_filled_eV": -10.638, "imaginary_modes_counted_as_real_per_cm": ["34i"]}}, "mechanism": "associative: the centre takes a new group, and the bond breaks afterwards", "lowest_path_found": [{"point": "the reactants' complex", "molecules": "GeSi₂H₈O₂ + NH₃ + 4 H₂O", "free_energy_at_25_C_kJ_per_mol": {"ωB97M-V": 16.4, "PBE0-D3(BJ)": 9.7, "r²SCAN-D4": 7.7, "LC-ωPBE-D3(BJ)": 15.4, "ωB97M-V in C-PCM": 16.3}, "energy_without_thermal_terms_by_ωB97M-V_kJ_per_mol": -50.2, "centre": "Ge2", "centre's_charge": 0.82, "centre's_neighbours": [{"atoms": "Ge2–Si5", "group": "SiH₃, which leaves", "length_ang": 2.404, "bond_order": 0.95, "charge": 0.42}, {"atoms": "Ge2–O1", "group": "OH", "length_ang": 1.818, "bond_order": 0.77, "charge": -0.87, "hydrogen_bonds_accepted": 1, "angle_from_the_leaving_atom": 110}, {"atoms": "Ge2–O3", "group": "OH", "length_ang": 1.833, "bond_order": 0.73, "charge": -0.86, "hydrogen_bonds_accepted": 1, "angle_from_the_leaving_atom": 103}, {"atoms": "Ge2–Si4", "group": "SiH₃", "length_ang": 2.402, "bond_order": 0.95, "charge": 0.42, "angle_from_the_leaving_atom": 124}], "imaginary_modes_counted_as_real_per_cm": ["36i"]}, {"point": "saddle 1", "what": "Between the two ends of its descents, Ge2–O6 forms and H22 moves from O6 to N7.", "unstable_mode_per_cm": "539i", "that_mode_mostly_changes": ["O6–H22", "N7–H22"], "free_energy_at_25_C_kJ_per_mol": {"ωB97M-V": 49.0, "PBE0-D3(BJ)": 46.0, "r²SCAN-D4": 36.2, "LC-ωPBE-D3(BJ)": 48.6, "ωB97M-V in C-PCM": 49.4}, "energy_without_thermal_terms_by_ωB97M-V_kJ_per_mol": -17.6, "note": "By ωB97M-V, with the thermal terms, it lies under a neighbouring minimum, and so is no barrier from that side.", "centre": "Ge2", "centre's_charge": 0.83, "centre's_neighbours": [{"atoms": "Ge2–Si5", "group": "SiH₃, which leaves", "length_ang": 2.392, "bond_order": 0.94, "charge": 0.42}, {"atoms": "Ge2–O1", "group": "OH", "length_ang": 1.876, "bond_order": 0.65, "charge": -0.88, "hydrogen_bonds_accepted": 1, "angle_from_the_leaving_atom": 99}, {"atoms": "Ge2–O3", "group": "OH", "length_ang": 1.838, "bond_order": 0.71, "charge": -0.84, "hydrogen_bonds_accepted": 1, "angle_from_the_leaving_atom": 117}, {"atoms": "Ge2–Si4", "group": "SiH₃", "length_ang": 2.396, "bond_order": 0.94, "charge": 0.42, "angle_from_the_leaving_atom": 121}, {"atoms": "Ge2–O6", "group": "OH", "length_ang": 2.558, "bond_order": 0.15, "charge": -0.87, "hydrogen_bonds_accepted": 2, "angle_from_the_leaving_atom": 78}], "other_changing_bonds": [{"atoms": "O6–H22", "length_ang": 1.319, "bond_order": 0.34}, {"atoms": "N7–H22", "length_ang": 1.203, "bond_order": 0.53}]}, {"point": "intermediate 1", "what": "an adduct", "molecules": "GeSi₂H₉O₃⁻ + NH₄⁺ + 3 H₂O", "free_energy_at_25_C_kJ_per_mol": {"ωB97M-V": 51.8, "PBE0-D3(BJ)": 47.7, "r²SCAN-D4": 40.8, "LC-ωPBE-D3(BJ)": 52.3, "ωB97M-V in C-PCM": 49.7}, "energy_without_thermal_terms_by_ωB97M-V_kJ_per_mol": -18.3, "centre": "Ge2", "centre's_charge": 0.87, "centre's_neighbours": [{"atoms": "Ge2–Si5", "group": "SiH₃, which leaves", "length_ang": 2.401, "bond_order": 0.93, "charge": 0.39}, {"atoms": "Ge2–O1", "group": "OH", "length_ang": 2.033, "bond_order": 0.44, "charge": -0.92, "hydrogen_bonds_accepted": 1, "angle_from_the_leaving_atom": 96}, {"atoms": "Ge2–O3", "group": "OH", "length_ang": 2.001, "bond_order": 0.49, "charge": -0.9, "hydrogen_bonds_accepted": 1, "angle_from_the_leaving_atom": 92}, {"atoms": "Ge2–Si4", "group": "SiH₃", "length_ang": 2.403, "bond_order": 0.93, "charge": 0.38, "angle_from_the_leaving_atom": 125}, {"atoms": "Ge2–O10", "group": "OH", "length_ang": 1.862, "bond_order": 0.66, "charge": -0.85, "hydrogen_bonds_accepted": 1, "angle_from_the_leaving_atom": 115}]}, {"point": "saddle 2", "what": "Between the two ends of its descents, Ge2–Si5 breaks.", "unstable_mode_per_cm": "22i", "that_mode_mostly_changes": ["Ge2–Si5"], "free_energy_at_25_C_kJ_per_mol": {"ωB97M-V": 107.1, "PBE0-D3(BJ)": 103.3, "r²SCAN-D4": 100.9, "LC-ωPBE-D3(BJ)": 116.6, "ωB97M-V in C-PCM": 106.1}, "energy_without_thermal_terms_by_ωB97M-V_kJ_per_mol": 43.7, "centre": "Ge2", "centre's_charge": 1.28, "centre's_neighbours": [{"atoms": "Ge2–Si5", "group": "SiH₃, which leaves", "length_ang": 3.559, "bond_order": 0.1, "charge": -0.3}, {"atoms": "Ge2–O1", "group": "OH", "length_ang": 1.803, "bond_order": 0.76, "charge": -0.87, "hydrogen_bonds_accepted": 0, "angle_from_the_leaving_atom": 82}, {"atoms": "Ge2–O3", "group": "OH", "length_ang": 1.804, "bond_order": 0.75, "charge": -0.86, "hydrogen_bonds_accepted": 1, "angle_from_the_leaving_atom": 170}, {"atoms": "Ge2–Si4", "group": "SiH₃", "length_ang": 2.388, "bond_order": 0.91, "charge": 0.41, "angle_from_the_leaving_atom": 74}, {"atoms": "Ge2–O6", "group": "OH", "length_ang": 1.833, "bond_order": 0.67, "charge": -0.82, "hydrogen_bonds_accepted": 2, "angle_from_the_leaving_atom": 69}]}, {"point": "intermediate 2", "what": "an intermediate with the bond broken and a new group on the centre", "molecules": "GeSiH₆O₃ + SiH₃⁻ + NH₄⁺ + 3 H₂O", "free_energy_at_25_C_kJ_per_mol": {"ωB97M-V": 104.4, "PBE0-D3(BJ)": 101.3, "r²SCAN-D4": 96.8, "LC-ωPBE-D3(BJ)": 115.9, "ωB97M-V in C-PCM": 105.3}, "energy_without_thermal_terms_by_ωB97M-V_kJ_per_mol": 41.4, "centre": "Ge2", "centre's_charge": 1.3, "centre's_neighbours": [{"atoms": "Ge2–Si5", "group": "SiH₃, which leaves", "length_ang": 4.179, "bond_order": 0, "charge": -0.27}, {"atoms": "Ge2–O1", "group": "OH", "length_ang": 1.794, "bond_order": 0.8, "charge": -0.89, "hydrogen_bonds_accepted": 0, "angle_from_the_leaving_atom": 127}, {"atoms": "Ge2–O3", "group": "OH", "length_ang": 1.822, "bond_order": 0.71, "charge": -0.86, "hydrogen_bonds_accepted": 1, "angle_from_the_leaving_atom": 122}, {"atoms": "Ge2–Si4", "group": "SiH₃", "length_ang": 2.391, "bond_order": 0.92, "charge": 0.42, "angle_from_the_leaving_atom": 68}, {"atoms": "Ge2–O10", "group": "OH", "length_ang": 1.803, "bond_order": 0.75, "charge": -0.83, "hydrogen_bonds_accepted": 2, "angle_from_the_leaving_atom": 48}]}, {"point": "saddle 3", "what": "Between the two ends of its descents, H29 moves from O10 to Si5.", "unstable_mode_per_cm": "1106i", "that_mode_mostly_changes": ["O10–H29", "Si5–H29"], "free_energy_at_25_C_kJ_per_mol": {"ωB97M-V": 111.4, "PBE0-D3(BJ)": 103.3, "r²SCAN-D4": 91.9, "LC-ωPBE-D3(BJ)": 117.7, "ωB97M-V in C-PCM": 110.4}, "energy_without_thermal_terms_by_ωB97M-V_kJ_per_mol": 55.8, "centre": "Ge2", "centre's_charge": 1.29, "centre's_neighbours": [{"atoms": "Ge2–Si5", "group": "SiH₃, which leaves", "length_ang": 4.098, "bond_order": 0, "charge": -0.04}, {"atoms": "Ge2–O1", "group": "OH", "length_ang": 1.803, "bond_order": 0.78, "charge": -0.9, "hydrogen_bonds_accepted": 0, "angle_from_the_leaving_atom": 129}, {"atoms": "Ge2–O3", "group": "OH", "length_ang": 1.831, "bond_order": 0.69, "charge": -0.86, "hydrogen_bonds_accepted": 1, "angle_from_the_leaving_atom": 121}, {"atoms": "Ge2–Si4", "group": "SiH₃", "length_ang": 2.392, "bond_order": 0.92, "charge": 0.41, "angle_from_the_leaving_atom": 72}, {"atoms": "Ge2–O10", "group": "OH", "length_ang": 1.776, "bond_order": 0.82, "charge": -0.88, "hydrogen_bonds_accepted": 2, "angle_from_the_leaving_atom": 44}], "other_changing_bonds": [{"atoms": "Si5–H29", "length_ang": 1.876, "bond_order": 0.51}, {"atoms": "O10–H29", "length_ang": 1.205, "bond_order": 0.42}]}, {"point": "the products' complex", "molecules": "GeSiH₆O₃ + SiH₄ + NH₃ + 3 H₂O", "free_energy_at_25_C_kJ_per_mol": {"ωB97M-V": -11.0, "PBE0-D3(BJ)": 0.3, "r²SCAN-D4": -12.7, "LC-ωPBE-D3(BJ)": -5.4, "ωB97M-V in C-PCM": -12.9}, "energy_without_thermal_terms_by_ωB97M-V_kJ_per_mol": -61.9, "centre": "Ge2", "centre's_charge": 1.31, "centre's_neighbours": [{"atoms": "Ge2–Si5", "group": "SiH₄, which leaves", "length_ang": 4.421, "bond_order": 0, "charge": 0.57}, {"atoms": "Ge2–O1", "group": "OH", "length_ang": 1.792, "bond_order": 0.77, "charge": -0.86, "hydrogen_bonds_accepted": 1}, {"atoms": "Ge2–O3", "group": "OH", "length_ang": 1.783, "bond_order": 0.82, "charge": -0.9, "hydrogen_bonds_accepted": 0}, {"atoms": "Ge2–Si4", "group": "SiH₃", "length_ang": 2.394, "bond_order": 0.92, "charge": 0.42}, {"atoms": "Ge2–O10", "group": "OH", "length_ang": 1.826, "bond_order": 0.69, "charge": -0.85, "hydrogen_bonds_accepted": 1}]}], "barrier": {"at_25_C_kJ_per_mol": {"ωB97M-V": 111.4, "PBE0-D3(BJ)": 103.3, "r²SCAN-D4": 100.9, "LC-ωPBE-D3(BJ)": 117.7, "ωB97M-V in C-PCM": 110.4}, "range_over_the_methods_kJ_per_mol": 16.8, "that_range_as_percent_of_ωB97M-V's_barrier": 15, "by_ωB97M-V_it_runs": "from the separate reactants to saddle 3", "its_parts_by_ωB97M-V_kJ_per_mol": {"energy_in_a_vacuum": 71.0, "the_continuum": -15.2, "zero_point_energy": -2.5, "thermal_enthalpy": -2.9, "minus_T_times_entropy": 61.0}, "the_same_rise_by_the_structures'_B3LYP-D4_kJ_per_mol": 110.2}, "rates": [{"celsius": 25, "barrier_by_ωB97M-V_kJ_per_mol": 111.4, "log10_of_the_rate_per_second_with_1_mol_per_L_of_etchant": {"ωB97M-V": -6.7, "PBE0-D3(BJ)": -5.3, "r²SCAN-D4": -4.9, "LC-ωPBE-D3(BJ)": -7.8, "ωB97M-V in C-PCM": -6.6}, "log10_of_the_dilute_rate_constant_from_the_separate_reactants_by_ωB97M-V_L_per_mol_s": -6.7}, {"celsius": 80, "barrier_by_ωB97M-V_kJ_per_mol": 122.7, "log10_of_the_rate_per_second_with_1_mol_per_L_of_etchant": {"ωB97M-V": -5.3, "PBE0-D3(BJ)": -4.1, "r²SCAN-D4": -3.6, "LC-ωPBE-D3(BJ)": -6.2, "ωB97M-V in C-PCM": -5.2}}], "another_path": {"mechanism": "direct: no adduct of the new group was found to lie on the path", "points": ["the reactants' complex", {"point": "saddle 4", "what": "Between the two ends of its descents, Ge2–O6 forms and Ge2–Si5 breaks.", "unstable_mode_per_cm": "35i", "that_mode_mostly_changes": ["Ge2–Si5"], "free_energy_at_25_C_kJ_per_mol": {"ωB97M-V": 106.5, "PBE0-D3(BJ)": 102.4, "r²SCAN-D4": 100.5, "LC-ωPBE-D3(BJ)": 115.9, "ωB97M-V in C-PCM": 105.2}, "energy_without_thermal_terms_by_ωB97M-V_kJ_per_mol": 43.0, "centre": "Ge2", "centre's_charge": 1.27, "centre's_neighbours": [{"atoms": "Ge2–Si5", "group": "SiH₃, which leaves", "length_ang": 3.464, "bond_order": 0.12, "charge": -0.29}, {"atoms": "Ge2–O1", "group": "OH", "length_ang": 1.803, "bond_order": 0.76, "charge": -0.87, "hydrogen_bonds_accepted": 0, "angle_from_the_leaving_atom": 79}, {"atoms": "Ge2–O3", "group": "OH", "length_ang": 1.807, "bond_order": 0.74, "charge": -0.85, "hydrogen_bonds_accepted": 1, "angle_from_the_leaving_atom": 170}, {"atoms": "Ge2–Si4", "group": "SiH₃", "length_ang": 2.386, "bond_order": 0.91, "charge": 0.41, "angle_from_the_leaving_atom": 76}, {"atoms": "Ge2–O6", "group": "OH", "length_ang": 1.837, "bond_order": 0.66, "charge": -0.82, "hydrogen_bonds_accepted": 2, "angle_from_the_leaving_atom": 73}]}, "intermediate 2", "saddle 3", "the products' complex"], "barrier_at_25_C_kJ_per_mol": {"ωB97M-V": 111.4, "PBE0-D3(BJ)": 103.3, "r²SCAN-D4": 100.5, "LC-ωPBE-D3(BJ)": 117.7, "ωB97M-V in C-PCM": 110.4}}, "net_reaction": {"about": "That bond's reaction with the neutral reagent, between separate molecules in the continuum with no explicit water, each at 1 mol/L but for water, which is pure. Against eight measured equilibria, ωB97M-V's net reactions are 28 kJ/mol (109%) too favourable for the four in which HF replaces a borate's OH, and 6 (47%) off on average for the rest.", "smiles": "O + [OH][Ge]([OH])([SiH3])[SiH3] >> [OH][Ge]([OH])([OH])[SiH3] + [SiH4]", "free_energy_at_25_C_kJ_per_mol": {"ωB97M-V": -41.9, "PBE0-D3(BJ)": -27.2, "r²SCAN-D4": -40.2, "LC-ωPBE-D3(BJ)": -33.3, "CCSD(T)": -37.3, "ωB97M-V in C-PCM": -43.0}, "energy_without_thermal_terms_by_ωB97M-V_kJ_per_mol": -25.1}, "starts_in_the_search": 9408, "doubts": ["Some of these results are doubtful; see the notes after them."], "series": ["Ge–SiH₃, with OH or SiH₃ on the centre, in which what changes is the number of SiH₃ groups on the centre", "Ge(SiH₃)–SiH₃, with H or OH on the centre, in which what changes is the number of OH groups on the centre", "Ge(SiH₃)–SiH₃, with OH or F on the centre, in which what changes is the number of F groups on the centre", "M(OH)₂ with two M′H₃ groups, one of which leaves, in which what changes is the elements M and M′", "Ge(SiH₃)(OH)₂–SiH₃ with each etchant"], "structures_ang": {"the separate cluster": ["O -0.869 -1.745 0.795", "Ge -0.064 -0.153 0.389", "O 0.074 0.758 1.970", "Si 2.197 -0.765 -0.128", "Si -1.464 1.079 -1.136", "H -1.830 -1.659 0.901", "H -0.764 1.171 2.234", "H 2.761 -1.532 1.010", "H 2.994 0.466 -0.354", "H 2.204 -1.599 -1.355", "H -0.835 2.392 -1.423", "H -1.609 0.303 -2.392", "H -2.795 1.282 -0.510"], "the reactants' complex": ["O -0.587 0.218 1.320", "Ge -0.865 1.289 -0.123", "O -0.366 0.322 -1.598", "Si -3.246 1.607 -0.181", "Si 0.719 3.097 -0.109", "O 1.789 -2.875 0.155", "N 2.028 0.167 2.028", "O -0.898 -2.450 0.753", "O -1.903 -1.954 -1.725", "O 2.136 -0.715 -1.490", "H 0.391 0.209 1.596", "H -0.952 -0.467 -1.727", "H -3.666 2.421 0.986", "H -3.624 2.302 -1.436", "H -3.905 0.278 -0.128", "H 0.663 3.793 1.201", "H 0.394 4.054 -1.196", "H 2.078 2.541 -0.324", "H 1.960 -2.109 -0.452", "H 1.973 -3.663 -0.377", "H 2.636 0.305 1.218", "H 2.267 -0.746 2.422", "H 2.296 0.867 2.723", "H -0.842 -1.496 1.010", "H 0.038 -2.686 0.550", "H -1.610 -2.217 -0.812", "H -2.849 -1.761 -1.641", "H 1.235 -0.299 -1.531", "H 2.710 -0.032 -1.112"], "saddle 1": ["O 2.517 1.227 -0.714", "Ge 1.249 0.282 0.294", "O -0.140 1.429 -0.071", "Si 1.892 0.406 2.598", "Si 1.295 -1.790 -0.901", "O -0.694 -1.003 1.353", "N -2.443 -1.304 -0.434", "O -1.952 1.156 2.106", "O 1.425 1.125 -3.301", "O -1.301 0.755 -2.383", "H 2.641 2.132 -0.389", "H -0.806 1.439 0.653", "H 2.040 -0.972 3.131", "H 0.855 1.128 3.377", "H 3.189 1.118 2.751", "H 0.053 -1.990 -1.684", "H 1.440 -2.894 0.081", "H 2.453 -1.837 -1.832", "H -2.203 -0.659 -1.203", "H -0.501 -1.811 1.849", "H -2.492 -2.254 -0.813", "H -1.612 -1.221 0.432", "H -3.369 -1.055 -0.077", "H -1.501 0.263 2.009", "H -1.543 1.565 2.884", "H 0.477 1.000 -3.091", "H 1.854 1.227 -2.422", "H -1.891 1.461 -2.686", "H -0.929 1.078 -1.517"], "intermediate 1": ["O -1.954 -0.305 -1.290", "Ge -1.276 0.109 0.581", "O -0.373 0.725 2.258", "Si 0.000 -1.927 0.637", "Si -3.448 0.397 1.563", "O 2.506 -0.476 -2.445", "N 2.207 1.446 -0.373", "O 2.269 0.582 2.327", "O -0.112 -0.701 -3.131", "O -0.565 1.622 -0.239", "H -2.569 -1.054 -1.276", "H -0.599 1.645 2.466", "H -0.770 -3.029 0.000", "H 0.344 -2.341 2.024", "H 1.269 -1.756 -0.117", "H -3.588 -0.485 2.754", "H -4.563 0.091 0.627", "H -3.594 1.806 2.020", "H 2.781 -1.323 -2.065", "H 1.549 -0.601 -2.680", "H 1.171 1.620 -0.378", "H 2.445 1.076 0.573", "H 2.718 2.315 -0.551", "H 2.514 -0.314 2.598", "H 1.263 0.606 2.347", "H -0.317 -1.549 -3.552", "H -0.821 -0.579 -2.422", "H 2.426 0.742 -1.112", "H -0.915 1.661 -1.143"], "saddle 2": ["O 1.324 0.640 -1.851", "Ge 0.646 0.702 -0.181", "O -0.872 1.586 -0.590", "Si 1.955 1.713 1.542", "Si 3.331 -1.542 0.469", "O 0.011 -0.963 0.244", "N -2.373 0.282 -2.525", "O -2.336 1.846 1.685", "O -1.737 -0.738 2.357", "O -1.471 -2.238 -1.675", "H 2.196 0.212 -1.859", "H -1.420 1.758 0.222", "H 1.748 0.926 2.778", "H 1.490 3.110 1.744", "H 3.375 1.711 1.125", "H 4.177 -0.946 -0.655", "H 3.695 -3.004 0.225", "H 4.305 -1.277 1.609", "H -2.092 0.552 -3.474", "H 0.844 -1.454 0.477", "H -1.860 0.869 -1.818", "H -3.385 0.409 -2.425", "H -2.114 -0.718 -2.344", "H -2.168 0.927 2.015", "H -1.923 2.430 2.339", "H -2.474 -1.353 2.230", "H -1.119 -0.914 1.606", "H -0.885 -1.838 -0.984", "H -0.868 -2.689 -2.286"], "intermediate 2": ["O -2.018 1.165 0.249", "Ge -1.103 -0.270 0.816", "O -0.160 0.259 2.283", "Si -2.567 -2.127 1.165", "Si -0.010 -3.590 -1.473", "O 2.862 0.185 0.140", "N 1.577 2.347 1.452", "O -0.229 3.130 -0.592", "O 0.623 1.263 -2.357", "O 0.250 -0.556 -0.340", "H -1.433 1.915 -0.018", "H -0.734 0.418 3.050", "H -3.151 -2.508 -0.140", "H -1.772 -3.230 1.747", "H -3.628 -1.695 2.108", "H 1.104 -4.146 -2.356", "H -1.179 -3.947 -2.385", "H -0.124 -4.784 -0.531", "H 3.259 0.333 -0.731", "H 1.950 -0.144 -0.049", "H 1.008 2.850 0.741", "H 2.050 3.005 2.078", "H 2.262 1.732 0.965", "H 0.940 1.715 1.980", "H 0.084 2.581 -1.357", "H 0.451 0.550 -1.693", "H 0.005 1.088 -3.082", "H -0.517 3.978 -0.960", "H 0.199 -1.517 -0.712"], "saddle 3": ["O -2.129 1.114 0.323", "Ge -1.111 -0.306 0.768", "O -0.150 0.210 2.239", "Si -2.519 -2.197 1.173", "Si 0.168 -3.402 -1.592", "O -0.422 3.149 -0.572", "N 1.492 2.340 1.367", "O 2.720 0.269 -0.138", "O 0.287 1.310 -2.416", "O 0.158 -0.540 -0.451", "H -1.586 1.888 0.042", "H -0.718 0.346 3.015", "H -3.311 -2.467 -0.049", "H -1.654 -3.353 1.501", "H -3.418 -1.886 2.312", "H 0.820 -4.476 -0.746", "H 0.880 -3.619 -2.911", "H -1.164 -4.057 -1.887", "H -0.742 3.992 -0.927", "H -0.134 2.606 -1.353", "H 0.880 2.851 0.698", "H 1.992 2.991 1.979", "H 2.156 1.741 0.831", "H 0.892 1.689 1.916", "H 1.800 -0.101 -0.221", "H 0.240 0.589 -1.730", "H 1.217 1.340 -2.686", "H 3.199 -0.365 0.415", "H 0.156 -1.658 -0.900"], "the products' complex": ["O -0.481 0.828 -0.129", "Ge 0.842 0.300 -1.216", "O 2.268 1.301 -0.834", "Si 0.273 0.342 -3.541", "Si -1.740 -1.780 1.707", "O 2.671 1.270 1.867", "N -2.913 0.581 -1.242", "O -0.015 1.829 2.327", "O 2.628 -1.507 1.787", "O 1.366 -1.352 -0.643", "H -1.409 0.733 -0.545", "H 2.455 1.327 0.144", "H 1.476 -0.011 -4.330", "H -0.803 -0.655 -3.751", "H -0.202 1.703 -3.881", "H -2.329 -2.902 2.485", "H -1.507 -2.236 0.315", "H -0.459 -1.381 2.333", "H 1.753 1.506 2.138", "H 2.710 0.288 1.949", "H -3.080 -0.375 -1.564", "H 0.663 -2.016 -0.738", "H -3.066 1.195 -2.046", "H -3.650 0.794 -0.565", "H -0.197 2.780 2.299", "H 3.502 -1.897 1.634", "H 2.187 -1.513 0.902", "H -0.252 1.494 1.423", "H -2.689 -0.643 1.714"], "saddle 4": ["O 1.425 0.721 -1.771", "Ge 0.777 0.585 -0.094", "O -0.471 1.884 -0.243", "Si 2.259 0.873 1.754", "Si 2.866 -2.175 -0.225", "O -0.286 -0.909 0.015", "N -2.203 -1.038 -2.021", "O -1.746 2.030 2.169", "O -1.989 -0.699 2.162", "O -2.245 1.745 -2.284", "H 2.162 0.100 -1.901", "H -0.943 2.024 0.619", "H 1.912 -0.149 2.766", "H 2.074 2.235 2.324", "H 3.651 0.718 1.276", "H 2.818 -3.579 -0.818", "H 4.013 -2.398 0.751", "H 3.685 -1.528 -1.344", "H -1.485 -1.117 -1.262", "H 0.371 -1.644 0.077", "H -2.303 -0.019 -2.254", "H -1.899 -1.561 -2.849", "H -3.100 -1.414 -1.697", "H -1.843 1.050 2.280", "H -1.134 2.305 2.867", "H -1.597 -1.153 2.923", "H -1.363 -0.863 1.415", "H -1.829 2.118 -3.075", "H -1.576 1.858 -1.558"]}, "notes_on_the_results": {"doubts": ["For saddle 2: the surface is so flat that the vibrations don't confirm it as a saddle."]}, "run_times": ["search by a learned potential (OrbMol-v2) plus a model of solvation (29 atoms): 721 s on 32 vCPUs (AMD EPYC).", "convergence of saddles, with the descents to their ends, by B3LYP-D4 in C-PCM water, in PySCF, 4 runs (29 atoms): 582 to 1,053 s each on 8 vCPUs (AMD EPYC).", "relaxation of the lowest candidates by B3LYP-D4 in C-PCM water, in PySCF, 5 runs (29 atoms): 68 to 740 s each on 8 vCPUs (AMD EPYC, Intel Xeon).", "vibrations by B3LYP-D4 in C-PCM water, in PySCF, 8 runs (29 atoms): 481 to 1,082 s each on 32 vCPUs (AMD EPYC, Intel Xeon).", "search by a learned potential (OrbMol-v2) plus a model of solvation, 3 runs (11 to 16 atoms): 35 to 433 s each on 16 vCPUs (AMD EPYC).", "relaxation of the lowest candidates by B3LYP-D4 in C-PCM water, in PySCF, 5 runs (3 to 16 atoms): 15 to 155 s each on 4 vCPUs (AMD EPYC).", "vibrations by B3LYP-D4 in C-PCM water, in PySCF (13 atoms): 110 s on 16 vCPUs (Intel Xeon).", "vibrations by B3LYP-D4 in C-PCM water, in PySCF, 4 runs (3 to 16 atoms): 7 to 267 s each on 4 vCPUs (AMD EPYC).", "search by a learned potential (OrbMol-v2) plus a model of solvation, 2 runs (3 to 5 atoms): 10 to 16 s each on 4 vCPUs (AMD EPYC).", "def2-TZVPD single points in PySCF, in four functionals in SMD water, and in ωB97M-V also in C-PCM and a vacuum, 13 runs (3 to 29 atoms): 18 to 1,624 s each on 4 vCPUs (AMD EPYC, Intel Xeon)."]}